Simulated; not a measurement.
{"material": "amorphous Hf₀.₆Al₀.₄O₁.₈ on InP", "family": "amorphous insulators on silicon, germanium and other cubic channels", "design": {"channel": "InP", "host": "Hf", "guest": "Al", "share": 0.4, "nitrogen": 0}, "what": "one periodic stack of amorphous Hf₀.₆Al₀.₄O₁.₈ and InP(001), with two interfaces", "formula": "Al22Hf33In48O111P40", "method": "A stack is periodic, with two abrupt interfaces on InP(001), and has no native oxide, interlayer, hydrogen or fixed charge. Both of the channel's faces end in In. The insulator has just enough extra anions to take the electrons of the faces' cut bonds. The insulator was melted and quenched between the faces by the learned potential PET-MAD, with every mass set to 25 u, under restraints that keep the channel whole, its back bonds free of anions, the anions apart and the film unpolarised. Then r²SCAN relaxed it for up to about eight steps at one k-point, with the channel's inner planes held, and lined up the two sides by the potentials at their atoms. The insulator's edges are medians over 6 cells of the glass alone, which PET-MAD quenched and r²SCAN relaxed. They are from PBE0 with 1/ε∞ of exact exchange, in one snapshot of PET-MAD's zero-point and 300 K vibrations. The channel's edges are HSE06's at r²SCAN's lattice, with the valence edge raised as spin–orbit coupling raises r²SCAN's. The code is our DFT code, but for the channel's lattice and spin–orbit shift and the glass's ε∞, which are VASP's.", "check_against_measurements": {"summary": "This method failed its check, against internal photoemission from one group on 12 channels and photoemission from seven groups on silicon. Between channels, a change in the insulator's conduction edge over the channel's valence edge was 0.68 eV off (root mean square), where 0.5 was allowed and predicting no change gives 0.70. A change of insulator was 0.69 eV off for electrons, against 0.64, and 0.87 for holes, against 0.92. Without silica, both were about twice as far off as predicting no change. Against internal photoemission, the conduction edges of insulators other than silica lay 0.5 eV too low on silicon, on average, and 0.5 eV too high on germanium. Barriers for holes were 0.7 eV too high on average, and Al₂O₃'s and HfO₂'s on silicon 0.9 to 2.3 eV too high. Nine of the alloy channels weren't compared, SiGe among them. The channel's gap, which the barrier for electrons subtracts, is unchecked, as are the density, the permittivity and the bonds.", "properties": {}}, "caveats": ["The potential feels no long-range field, and it sets where the ions near the interface end up, and so the interface's dipole. Melting eight pairs again in r²SCAN moved their mean barriers by up to 0.7 eV, and the standard errors leave that out.", "A stack has a gap if r²SCAN gives it over 0.3 eV at its one k-point. The others are averaged in, and the mean is unsound if they are the majority.", "By our own rule, a cell is partly crystallised if its cations' strongest Bragg peak is over half a perfect crystal's. Glassy ones have 0.15 to 0.4 of it, and some lie between.", "The hybrid's gaps of these glasses can miss those of real films by about 2 eV either way. Silica's is 9.9 eV against a measured 8.9 (Afanas'ev and Stesmans, 2000)."], "this_stack": {"electron_barrier_ev": 2.598, "hole_barrier_ev": 2.651, "r2scan_gap_at_one_k_point_ev": 1.685}, "mean_of_all_stacks": {"electron_barrier_ev": 2.745, "hole_barrier_ev": 2.508, "percent_with_a_gap": 100.0}, "partly_crystallised": false, "strongest_bragg_peak_of_the_cations": 0.181, "mean_atom_of_the_channel_faces": {"bonds_to_insulator_anions": 2.375, "bonds_to_insulator_cations": 0.312, "bonds_along_the_face": 0.0, "share_with_under_four_bonds": 0.0}, "largest_force_left_ev_angstrom": 0.091, "quench_ps": 13.8, "structure_from_learned_potential": {"lattice_angstrom": [[11.81, 0.0, 0.0], [0.0, 11.81, 0.0], [0.0, 0.0, 31.79]], "sites_fractional": [["In", 0.0153, 0.0135, 0.4627], ["In", 0.2447, 0.2464, 0.4815], ["In", 0.0114, 0.5054, 0.4749], ["In", 0.2547, 0.7451, 0.4568], ["In", 0.524, 0.0181, 0.4594], ["In", 0.717, 0.307, 0.4828], ["In", 0.4899, 0.494, 0.4518], ["In", 0.7132, 0.7065, 0.4632], ["P", 0.1211, 0.363, 0.4257], ["P", 0.3695, 0.1318, 0.4225], ["P", 0.1285, 0.8786, 0.4164], ["P", 0.3781, 0.6309, 0.4087], ["P", 0.6276, 0.3706, 0.4141], ["P", 0.8651, 0.1375, 0.4286], ["P", 0.6382, 0.8734, 0.4174], ["P", 0.877, 0.6167, 0.4215], ["In", 0.9956, 0.2465, 0.3757], ["In", 0.2558, 0.0061, 0.3719], ["In", 0.996, 0.7468, 0.3728], ["In", 0.2409, 0.4907, 0.3736], ["In", 0.4941, 0.2441, 0.3715], ["In", 0.7615, 0.0072, 0.3739], ["In", 0.5089, 0.7607, 0.3693], ["In", 0.7548, 0.5021, 0.3711], ["P", 0.125, 0.125, 0.3251], ["P", 0.375, 0.375, 0.3251], ["P", 0.125, 0.625, 0.3251], ["P", 0.375, 0.875, 0.3251], ["P", 0.625, 0.125, 0.3251], ["P", 0.875, 0.375, 0.3251], ["P", 0.625, 0.625, 0.3251], ["P", 0.875, 0.875, 0.3251], ["In", 0.0, 0.0, 0.2786], ["In", 0.25, 0.25, 0.2786], ["In", 0.0, 0.5, 0.2786], ["In", 0.25, 0.75, 0.2786], ["In", 0.5, 0.0, 0.2786], ["In", 0.75, 0.25, 0.2786], ["In", 0.5, 0.5, 0.2786], ["In", 0.75, 0.75, 0.2786], ["P", 0.125, 0.375, 0.2322], ["P", 0.375, 0.125, 0.2322], ["P", 0.125, 0.875, 0.2322], ["P", 0.375, 0.625, 0.2322], ["P", 0.625, 0.375, 0.2322], ["P", 0.875, 0.125, 0.2322], ["P", 0.625, 0.875, 0.2322], ["P", 0.875, 0.625, 0.2322], ["In", 0.0, 0.25, 0.1857], ["In", 0.25, 0.0, 0.1857], ["In", 0.0, 0.75, 0.1857], ["In", 0.25, 0.5, 0.1857], ["In", 0.5, 0.25, 0.1857], ["In", 0.75, 0.0, 0.1857], ["In", 0.5, 0.75, 0.1857], ["In", 0.75, 0.5, 0.1857], ["P", 0.125, 0.125, 0.1393], ["P", 0.375, 0.375, 0.1393], ["P", 0.125, 0.625, 0.1393], ["P", 0.375, 0.875, 0.1393], ["P", 0.625, 0.125, 0.1393], ["P", 0.875, 0.375, 0.1393], ["P", 0.625, 0.625, 0.1393], ["P", 0.875, 0.875, 0.1393], ["In", 0.0081, 0.9924, 0.0955], ["In", 0.2536, 0.2491, 0.0904], ["In", 0.9988, 0.4969, 0.091], ["In", 0.2549, 0.7457, 0.0946], ["In", 0.5027, 0.9987, 0.0903], ["In", 0.7556, 0.245, 0.0928], ["In", 0.4996, 0.4974, 0.0936], ["In", 0.7516, 0.7514, 0.0933], ["P", 0.118, 0.3595, 0.0413], ["P", 0.3873, 0.1312, 0.0402], ["P", 0.1412, 0.8792, 0.0501], ["P", 0.3757, 0.623, 0.0477], ["P", 0.6209, 0.365, 0.0494], ["P", 0.8857, 0.1127, 0.0496], ["P", 0.6287, 0.8696, 0.043], ["P", 0.8811, 0.6354, 0.0472], ["In", 0.0214, 0.1954, 0.9967], ["In", 0.2699, 0.99, 0.9989], ["In", 0.0197, 0.7647, 0.0023], ["In", 0.2359, 0.5084, 0.0048], ["In", 0.539, 0.2258, 0.992], ["In", 0.7728, 0.9857, 0.0009], ["In", 0.5036, 0.7416, 0.9977], ["In", 0.7297, 0.514, 0.0116], ["O", 0.5489, 0.6974, 0.5654], ["Hf", 0.2993, 0.8085, 0.8387], ["O", 0.9071, 0.0019, 0.6475], ["O", 0.5261, 0.1071, 0.9342], ["Al", 0.3878, 0.8507, 0.9226], ["O", 0.3691, 0.6445, 0.8279], ["Al", 0.8623, 0.517, 0.5503], ["O", 0.5702, 0.3504, 0.842], ["O", 0.3138, 0.2162, 0.6391], ["O", 0.6032, 0.5844, 0.4908], ["O", 0.1408, 0.0861, 0.5032], ["O", 0.3442, 0.0855, 0.8238], ["Hf", 0.4868, 0.4892, 0.8221], ["Hf", 0.2378, 0.6218, 0.7227], ["O", 0.1267, 0.6236, 0.9743], ["O", 0.6756, 0.7483, 0.7535], ["O", 0.5039, 0.5189, 0.8924], ["O", 0.354, 0.428, 0.4865], ["Hf", 0.6188, 0.6789, 0.8896], ["Hf", 0.6846, 0.7075, 0.6897], ["O", 0.3869, 0.457, 0.6511], ["Hf", 0.0113, 0.8787, 0.8153], ["Al", 0.9203, 0.4023, 0.8314], ["Al", 0.9669, 0.3502, 0.6345], ["Hf", 0.4037, 0.8512, 0.6646], ["Al", 0.5959, 0.2148, 0.7265], ["Hf", 0.1284, 0.985, 0.9116], ["Al", 0.8287, 0.7527, 0.7642], ["O", 0.7561, 0.6936, 0.9275], ["O", 0.4608, 0.882, 0.4923], ["O", 0.2193, 0.0523, 0.7625], ["Hf", 0.3982, 0.0155, 0.7672], ["Hf", 0.4223, 0.0846, 0.8822], ["Hf", 0.6937, 0.9551, 0.8231], ["O", 0.2169, 0.583, 0.6618], ["O", 0.3777, 0.8602, 0.9786], ["Hf", 0.4691, 0.4736, 0.7164], ["Hf", 0.1588, 0.733, 0.6315], ["O", 0.1241, 0.1302, 0.8747], ["O", 0.1513, 0.0587, 0.6016], ["Al", 0.4999, 0.4865, 0.9482], ["O", 0.5058, 0.1443, 0.5777], ["O", 0.4422, 0.9837, 0.6259], ["O", 0.8094, 0.3198, 0.6374], ["O", 0.8328, 0.8956, 0.7915], ["O", 0.1504, 0.3294, 0.9277], ["O", 0.9634, 0.6837, 0.9062], ["O", 0.7254, 0.7987, 0.6379], ["Hf", 0.1713, 0.9279, 0.7169], ["O", 0.0106, 0.8905, 0.5141], ["Al", 0.8035, 0.2656, 0.743], ["O", 0.9424, 0.7228, 0.8012], ["Al", 0.5724, 0.0234, 0.5982], ["O", 0.6944, 0.0742, 0.6187], ["Al", 0.0507, 0.0625, 0.6458], ["O", 0.1058, 0.8386, 0.9437], ["O", 0.357, 0.4521, 0.9579], ["O", 0.2486, 0.7782, 0.6909], ["O", 0.7404, 0.593, 0.5658], ["O", 0.2903, 0.4553, 0.7185], ["O", 0.3015, 0.9942, 0.9205], ["O", 0.4029, 0.527, 0.5681], ["O", 0.5811, 0.5793, 0.9786], ["O", 0.2029, 0.5377, 0.8909], ["O", 0.1061, 0.848, 0.7638], ["O", 0.7628, 0.9818, 0.9267], ["Hf", 0.8105, 0.1485, 0.6488], ["O", 0.5941, 0.0963, 0.8544], ["O", 0.9877, 0.4302, 0.6807], ["Hf", 0.2905, 0.3829, 0.9038], ["Al", 0.6721, 0.2275, 0.8301], ["O", 0.8268, 0.5981, 0.7501], ["Hf", 0.0227, 0.2607, 0.8972], ["O", 0.7856, 0.1075, 0.8225], ["O", 0.5343, 0.7981, 0.6941], ["O", 0.1862, 0.2825, 0.7197], ["O", 0.0138, 0.489, 0.808], ["O", 0.1963, 0.5779, 0.5856], ["Hf", 0.6892, 0.1286, 0.9203], ["O", 0.6999, 0.1524, 0.982], ["O", 0.4106, 0.6355, 0.7395], ["O", 0.3502, 0.7302, 0.6199], ["O", 0.9512, 0.4522, 0.5895], ["O", 0.8852, 0.8019, 0.5851], ["Hf", 0.4315, 0.8207, 0.5459], ["O", 0.5589, 0.9212, 0.7879], ["O", 0.2068, 0.5392, 0.7833], ["O", 0.9379, 0.2076, 0.7541], ["Hf", 0.7053, 0.7684, 0.5734], ["O", 0.7346, 0.1727, 0.7041], ["Al", 0.0531, 0.6216, 0.7927], ["O", 0.7139, 0.5155, 0.8859], ["O", 0.1269, 0.0707, 0.968], ["O", 0.3419, 0.9613, 0.7071], ["O", 0.3148, 0.4249, 0.8391], ["O", 0.128, 0.3669, 0.6209], ["O", 0.4213, 0.3863, 0.7727], ["O", 0.7887, 0.5774, 0.6625], ["Hf", 0.5152, 0.7427, 0.7754], ["O", 0.327, 0.709, 0.5175], ["O", 0.8539, 0.7753, 0.7064], ["O", 0.5882, 0.5658, 0.6863], ["O", 0.7099, 0.8312, 0.8665], ["O", 0.1758, 0.9317, 0.8444], ["O", 0.1458, 0.6954, 0.8353], ["O", 0.6737, 0.2391, 0.7735], ["O", 0.5767, 0.3604, 0.526], ["O", 0.5897, 0.1568, 0.4941], ["Hf", 0.8594, 0.5454, 0.9164], ["Hf", 0.9051, 0.8305, 0.6472], ["Hf", 0.1331, 0.6818, 0.9154], ["O", 0.6115, 0.4439, 0.6077], ["O", 0.0679, 0.6314, 0.7354], ["Hf", 0.1463, 0.9595, 0.55], ["O", 0.7763, 0.3987, 0.7216], ["O", 0.4873, 0.1268, 0.7385], ["O", 0.0832, 0.888, 0.6586], ["O", 0.9329, 0.1891, 0.9397], ["Al", 0.6336, 0.3879, 0.8913], ["O", 0.8447, 0.4665, 0.9677], ["O", 0.9549, 0.2576, 0.8383], ["Hf", 0.338, 0.1143, 0.5919], ["O", 0.3485, 0.2129, 0.5355], ["O", 0.591, 0.51, 0.7693], ["Hf", 0.8497, 0.8354, 0.9137], ["O", 0.9723, 0.9141, 0.8783], ["O", 0.7843, 0.7871, 0.5157], ["O", 0.3657, 0.2378, 0.8941], ["O", 0.7244, 0.2658, 0.8838], ["O", 0.3155, 0.957, 0.5566], ["Al", 0.1822, 0.0903, 0.8206], ["O", 0.7905, 0.3976, 0.8066], ["O", 0.9806, 0.1976, 0.6378], ["O", 0.0891, 0.0756, 0.7001], ["O", 0.2819, 0.7595, 0.901], ["O", 0.131, 0.8101, 0.5779], ["O", 0.5762, 0.6624, 0.8276], ["Hf", 0.6914, 0.4325, 0.66], ["O", 0.426, 0.8975, 0.8689], ["Al", 0.2426, 0.567, 0.8378], ["O", 0.592, 0.9034, 0.5675], ["Al", 0.9315, 0.7719, 0.5329], ["Al", 0.3354, 0.5694, 0.617], ["O", 0.8852, 0.8591, 0.9753], ["O", 0.9549, 0.6219, 0.5276], ["O", 0.945, 0.4227, 0.8866], ["Al", 0.9218, 0.1462, 0.8053], ["O", 0.1365, 0.426, 0.5288], ["O", 0.0023, 0.6813, 0.6493], ["Hf", 0.9359, 0.5765, 0.6967], ["Hf", 0.2481, 0.3534, 0.6642], ["Al", 0.5038, 0.2291, 0.5312], ["O", 0.3654, 0.8406, 0.781], ["O", 0.1631, 0.2332, 0.7959], ["Hf", 0.2518, 0.3709, 0.7749], ["Al", 0.0988, 0.4629, 0.58], ["O", 0.5656, 0.338, 0.6967], ["O", 0.5741, 0.3564, 0.9426], ["O", 0.0297, 0.0484, 0.8016], ["Hf", 0.2699, 0.5394, 0.522], ["O", 0.5118, 0.7572, 0.9282], ["Hf", 0.5746, 0.5215, 0.555], ["Al", 0.74, 0.4838, 0.7659], ["O", 0.8445, 0.4185, 0.508], ["O", 0.1614, 0.6066, 0.4782], ["Al", 0.1091, 0.1707, 0.7443]]}, "structure_after_r2scan": {"lattice_angstrom": [[11.81, 0.0, 0.0], [0.0, 11.81, 0.0], [0.0, 0.0, 31.79]], "sites_fractional": [["In", 0.0041, 0.0163, 0.4596], ["In", 0.2315, 0.2407, 0.4776], ["In", 0.0058, 0.5169, 0.4739], ["In", 0.2546, 0.7546, 0.4561], ["In", 0.5164, 0.021, 0.4604], ["In", 0.6992, 0.3165, 0.4841], ["In", 0.4805, 0.498, 0.4517], ["In", 0.7043, 0.7108, 0.4626], ["P", 0.1156, 0.3683, 0.4252], ["P", 0.365, 0.133, 0.4216], ["P", 0.1241, 0.8824, 0.4157], ["P", 0.3734, 0.6362, 0.4078], ["P", 0.6202, 0.3745, 0.4139], ["P", 0.8575, 0.1421, 0.4268], ["P", 0.6326, 0.8787, 0.4179], ["P", 0.8703, 0.6218, 0.4213], ["In", 0.9945, 0.2465, 0.3755], ["In", 0.2543, 0.0051, 0.3713], ["In", 0.9956, 0.747, 0.3728], ["In", 0.2402, 0.4912, 0.3738], ["In", 0.4929, 0.2434, 0.3715], ["In", 0.76, 0.0072, 0.3736], ["In", 0.5088, 0.7612, 0.3691], ["In", 0.7532, 0.5011, 0.3713], ["P", 0.125, 0.125, 0.3251], ["P", 0.375, 0.375, 0.3251], ["P", 0.125, 0.625, 0.3251], ["P", 0.375, 0.875, 0.3251], ["P", 0.625, 0.125, 0.3251], ["P", 0.875, 0.375, 0.3251], ["P", 0.625, 0.625, 0.3251], ["P", 0.875, 0.875, 0.3251], ["In", 0.0, 0.0, 0.2786], ["In", 0.25, 0.25, 0.2786], ["In", 0.0, 0.5, 0.2786], ["In", 0.25, 0.75, 0.2786], ["In", 0.5, 0.0, 0.2786], ["In", 0.75, 0.25, 0.2786], ["In", 0.5, 0.5, 0.2786], ["In", 0.75, 0.75, 0.2786], ["P", 0.125, 0.375, 0.2322], ["P", 0.375, 0.125, 0.2322], ["P", 0.125, 0.875, 0.2322], ["P", 0.375, 0.625, 0.2322], ["P", 0.625, 0.375, 0.2322], ["P", 0.875, 0.125, 0.2322], ["P", 0.625, 0.875, 0.2322], ["P", 0.875, 0.625, 0.2322], ["In", 0.0, 0.25, 0.1857], ["In", 0.25, 0.0, 0.1857], ["In", 0.0, 0.75, 0.1857], ["In", 0.25, 0.5, 0.1857], ["In", 0.5, 0.25, 0.1857], ["In", 0.75, 0.0, 0.1857], ["In", 0.5, 0.75, 0.1857], ["In", 0.75, 0.5, 0.1857], ["P", 0.125, 0.125, 0.1393], ["P", 0.375, 0.375, 0.1393], ["P", 0.125, 0.625, 0.1393], ["P", 0.375, 0.875, 0.1393], ["P", 0.625, 0.125, 0.1393], ["P", 0.875, 0.375, 0.1393], ["P", 0.625, 0.625, 0.1393], ["P", 0.875, 0.875, 0.1393], ["In", 0.0096, 0.9929, 0.0962], ["In", 0.2505, 0.2519, 0.0896], ["In", 0.9965, 0.499, 0.0901], ["In", 0.2526, 0.7484, 0.0936], ["In", 0.4971, 0.0014, 0.0906], ["In", 0.7498, 0.2511, 0.0933], ["In", 0.501, 0.4952, 0.0922], ["In", 0.7525, 0.7475, 0.094], ["P", 0.1108, 0.3607, 0.0396], ["P", 0.385, 0.1343, 0.0391], ["P", 0.1379, 0.8832, 0.0482], ["P", 0.3732, 0.6221, 0.0467], ["P", 0.6206, 0.364, 0.0449], ["P", 0.884, 0.1175, 0.0526], ["P", 0.6189, 0.8609, 0.0466], ["P", 0.8763, 0.6356, 0.0435], ["In", 0.0025, 0.2002, 0.9949], ["In", 0.2631, 0.9984, 0.9963], ["In", 0.0096, 0.7726, 0.0006], ["In", 0.2274, 0.5137, 0.0041], ["In", 0.54, 0.215, 0.9879], ["In", 0.767, 0.9789, 0.0125], ["In", 0.4982, 0.7397, 0.9964], ["In", 0.7288, 0.5129, 0.0049], ["O", 0.5335, 0.7093, 0.5638], ["Hf", 0.3021, 0.8317, 0.8417], ["O", 0.8877, 0.0108, 0.6472], ["O", 0.5415, 0.1212, 0.9278], ["Al", 0.3937, 0.8653, 0.9249], ["O", 0.3626, 0.6692, 0.827], ["Al", 0.8437, 0.5288, 0.5485], ["O", 0.5582, 0.3468, 0.8398], ["O", 0.2877, 0.2298, 0.638], ["O", 0.5928, 0.5915, 0.4899], ["O", 0.1288, 0.0925, 0.4995], ["O", 0.3274, 0.0962, 0.8234], ["Hf", 0.4732, 0.482, 0.8211], ["Hf", 0.2247, 0.6455, 0.7222], ["O", 0.1256, 0.6343, 0.9742], ["O", 0.6659, 0.7231, 0.7519], ["O", 0.4902, 0.5078, 0.8917], ["O", 0.3421, 0.4397, 0.4865], ["Hf", 0.6153, 0.666, 0.8928], ["Hf", 0.6608, 0.7136, 0.6875], ["O", 0.3647, 0.4648, 0.6522], ["Hf", 0.0195, 0.8617, 0.8172], ["Al", 0.9235, 0.3872, 0.822], ["Al", 0.9462, 0.3562, 0.6303], ["Hf", 0.3874, 0.8658, 0.6626], ["Al", 0.5836, 0.2207, 0.7255], ["Hf", 0.125, 0.9921, 0.9111], ["Al", 0.8212, 0.7475, 0.7638], ["O", 0.7565, 0.6802, 0.9311], ["O", 0.4399, 0.8866, 0.4906], ["O", 0.1993, 0.064, 0.7605], ["Hf", 0.3724, 0.0312, 0.7655], ["Hf", 0.4231, 0.1002, 0.88], ["Hf", 0.6986, 0.9463, 0.8313], ["O", 0.2075, 0.6019, 0.6601], ["O", 0.3857, 0.875, 0.9803], ["Hf", 0.4441, 0.4802, 0.7159], ["Hf", 0.1405, 0.7444, 0.6289], ["O", 0.106, 0.1365, 0.8746], ["O", 0.1311, 0.068, 0.5997], ["Al", 0.4903, 0.4775, 0.9473], ["O", 0.4868, 0.1591, 0.5773], ["O", 0.4229, 0.9989, 0.6246], ["O", 0.7891, 0.328, 0.6345], ["O", 0.8305, 0.8781, 0.7955], ["O", 0.1309, 0.3398, 0.9227], ["O", 0.96, 0.6843, 0.9075], ["O", 0.7106, 0.8056, 0.636], ["Hf", 0.1532, 0.938, 0.7148], ["O", 0.9948, 0.9012, 0.512], ["Al", 0.791, 0.2807, 0.7457], ["O", 0.948, 0.7071, 0.8003], ["Al", 0.5532, 0.0373, 0.5971], ["O", 0.6744, 0.0862, 0.6188], ["Al", 0.0308, 0.0712, 0.6439], ["O", 0.099, 0.8518, 0.947], ["O", 0.3458, 0.4503, 0.9571], ["O", 0.2333, 0.7946, 0.6872], ["O", 0.7234, 0.6057, 0.5649], ["O", 0.2585, 0.4752, 0.7195], ["O", 0.2967, 0.0096, 0.9233], ["O", 0.3866, 0.5375, 0.5688], ["O", 0.5752, 0.5772, 0.9732], ["O", 0.2006, 0.5575, 0.8914], ["O", 0.1113, 0.8423, 0.7621], ["O", 0.757, 0.9857, 0.8979], ["Hf", 0.7923, 0.1584, 0.6485], ["O", 0.57, 0.0963, 0.8441], ["O", 0.9724, 0.433, 0.6768], ["Hf", 0.2748, 0.3947, 0.9017], ["Al", 0.6526, 0.2149, 0.8266], ["O", 0.8375, 0.5915, 0.7512], ["Hf", 0.0033, 0.2625, 0.8951], ["O", 0.7699, 0.103, 0.816], ["O", 0.5203, 0.8125, 0.6896], ["O", 0.1652, 0.2959, 0.7194], ["O", 0.03, 0.4483, 0.7918], ["O", 0.1791, 0.5892, 0.5846], ["Hf", 0.7183, 0.1326, 0.9209], ["O", 0.7006, 0.1263, 0.9829], ["O", 0.3963, 0.646, 0.7389], ["O", 0.3363, 0.7467, 0.6167], ["O", 0.9316, 0.4637, 0.5877], ["O", 0.8698, 0.8182, 0.5835], ["Hf", 0.4143, 0.8313, 0.5463], ["O", 0.5791, 0.8864, 0.7967], ["O", 0.1824, 0.5819, 0.7851], ["O", 0.9262, 0.2098, 0.7536], ["Hf", 0.6893, 0.781, 0.5716], ["O", 0.724, 0.1844, 0.7043], ["Al", 0.0253, 0.594, 0.7787], ["O", 0.7081, 0.5063, 0.8859], ["O", 0.1102, 0.0846, 0.9652], ["O", 0.3215, 0.9744, 0.7056], ["O", 0.2913, 0.4452, 0.8367], ["O", 0.1093, 0.3774, 0.6175], ["O", 0.3904, 0.3975, 0.7714], ["O", 0.7637, 0.5828, 0.6608], ["Hf", 0.5094, 0.7382, 0.7817], ["O", 0.315, 0.7162, 0.5178], ["O", 0.8364, 0.7754, 0.7053], ["O", 0.5649, 0.5712, 0.6851], ["O", 0.7123, 0.7966, 0.8673], ["O", 0.1741, 0.9481, 0.8445], ["O", 0.146, 0.7322, 0.8452], ["O", 0.6567, 0.2505, 0.7724], ["O", 0.5558, 0.3723, 0.5239], ["O", 0.5746, 0.1659, 0.4945], ["Hf", 0.8587, 0.5411, 0.913], ["Hf", 0.8847, 0.8397, 0.6461], ["Hf", 0.1321, 0.7006, 0.9156], ["O", 0.5924, 0.4513, 0.6054], ["O", 0.0519, 0.6278, 0.7258], ["Hf", 0.131, 0.9701, 0.5481], ["O", 0.7571, 0.4062, 0.7174], ["O", 0.4832, 0.1226, 0.7377], ["O", 0.0641, 0.8972, 0.6568], ["O", 0.8995, 0.1922, 0.9361], ["Al", 0.6233, 0.3812, 0.8892], ["O", 0.8505, 0.4554, 0.963], ["O", 0.9386, 0.2452, 0.8367], ["Hf", 0.3185, 0.1282, 0.591], ["O", 0.3298, 0.2224, 0.5337], ["O", 0.5763, 0.5049, 0.768], ["Hf", 0.8431, 0.8269, 0.9115], ["O", 0.9749, 0.9023, 0.8787], ["O", 0.7695, 0.7981, 0.5145], ["O", 0.3574, 0.2532, 0.8918], ["O", 0.7137, 0.2606, 0.8789], ["O", 0.2994, 0.9703, 0.5551], ["Al", 0.1654, 0.0976, 0.8203], ["O", 0.7974, 0.3945, 0.7955], ["O", 0.9613, 0.2052, 0.6338], ["O", 0.0719, 0.0868, 0.6978], ["O", 0.2832, 0.7807, 0.9047], ["O", 0.1167, 0.8198, 0.5748], ["O", 0.5692, 0.6428, 0.8302], ["Hf", 0.6667, 0.4361, 0.6588], ["O", 0.4292, 0.917, 0.8726], ["Al", 0.2329, 0.5972, 0.8381], ["O", 0.5737, 0.9168, 0.5663], ["Al", 0.9167, 0.7837, 0.5319], ["Al", 0.3178, 0.5811, 0.6169], ["O", 0.8647, 0.8754, 0.9716], ["O", 0.9381, 0.6334, 0.5264], ["O", 0.9434, 0.4291, 0.8753], ["Al", 0.9085, 0.1337, 0.8023], ["O", 0.1148, 0.4432, 0.5267], ["O", 0.9827, 0.6898, 0.6445], ["Hf", 0.9163, 0.5798, 0.6896], ["Hf", 0.2216, 0.3675, 0.6638], ["Al", 0.4846, 0.2404, 0.5302], ["O", 0.3705, 0.8634, 0.7832], ["O", 0.1459, 0.2405, 0.7954], ["Hf", 0.212, 0.3918, 0.7756], ["Al", 0.0789, 0.4773, 0.5783], ["O", 0.5426, 0.3428, 0.6959], ["O", 0.5744, 0.354, 0.9422], ["O", 0.0176, 0.0376, 0.8022], ["Hf", 0.2558, 0.5485, 0.5211], ["O", 0.5115, 0.762, 0.9281], ["Hf", 0.5573, 0.5334, 0.5539], ["Al", 0.7266, 0.4912, 0.762], ["O", 0.8236, 0.4268, 0.5079], ["O", 0.1537, 0.6185, 0.4758], ["Al", 0.0907, 0.1817, 0.7424]]}, "definitions": "The barrier for holes is the channel's valence edge less the insulator's, and that for electrons is the insulator's conduction edge less the channel's. By our own rule, the glass's valence edge passes over one filled level for every 20 anions, which in oxides usually puts it 0.2 to 0.7 eV under the highest, and with nitrogen can put it further. Its conduction edge passes over up to as many empty levels that are spread over fewer than ten atoms.", "run_times": ["r²SCAN and HSE06 on the channel's crystal in our DFT code (8 atoms): 28 s on 16 vCPUs (AMD EPYC).", "melt, quench and vibrations of the glass with PET-MAD, 6 runs (112 atoms): 1,629 to 2,533 s each on 4 vCPUs (AMD EPYC).", "r²SCAN relaxation of the glass in our DFT code, 6 runs (112 atoms): 223 to 724 s each on 16 vCPUs (AMD EPYC, Intel Xeon).", "levels of the glass in our DFT code, once with HSE06 and twice with dielectric-dependent PBE0, 6 runs (112 atoms): 414 to 774 s each on 16 vCPUs (AMD EPYC, Intel Xeon).", "melt and quench of the insulator on the channel with PET-MAD, 10 runs (254 atoms): 1,169 to 1,698 s each on 16 vCPUs (AMD EPYC).", "r²SCAN relaxation of the stack in our DFT code, 10 runs (254 atoms): 246 to 497 s each on 16 vCPUs (AMD EPYC, Intel Xeon)."]}